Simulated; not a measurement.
{"formula": "MnPd15Sn4", "space_group": "P4/mmm", "property": "relaxed structure and formation energy", "method": {"name": "r²SCAN", "program": "dft", "known_error": "On magnetic metals in our tests, it missed measured formation enthalpies by 0.08 eV per atom and volumes by 2% on average. Its competing phases and elements may have used any of our builds. Put on one zero, their energies agreed within 0.13 meV per atom in nine of ten, but about one magnetic run in fifty ended in another state."}, "notes": ["A learned potential took the relaxation's first steps, and DFT finished it. No distortion of lower symmetry was looked for, except any that an order of spins or orbitals brings, so the crystal may be unstable against one.", "The values with spin–orbit coupling rest on a further run, with no atom moved and the spins started along c. All the others leave it out.", "The hull is built from a list of measured and predicted phases of these elements, in the same method. Most of those were relaxed by a learned potential and then loosely by DFT, which in a few left the potential's cell as it was.", "In our tests the cohesive energies of 22 transition metals missed by 0.4 eV per atom on average, and a compound carries its elements' errors in proportion.", "The states at the Fermi level are averaged over about 0.1 eV.", "A label such as Pd1 counts that element's sites, in the structure's order.", "The formation energy is relative to antiferromagnetic δ-Mn (lower in r²SCAN than its usual form), fcc Pd (ferromagnetic in r²SCAN, unlike the real metal; the moments lower that metal by about 10 meV per Pd atom) and grey Sn.", "Our list of phases has no other structure of this formula, so none was compared.", "r²SCAN puts grey tin, the reference for Sn, about 0.1 eV per atom too far below white tin, the metal (against the real difference in Mehl et al., arXiv:2010.07168). So a metal's formation energy can be about 0.1 eV too high for each Sn atom, as our fit to measured intermetallics also finds, with a wide scatter. That changes its energy above the hull only where elemental Sn is a competing phase.", "r²SCAN can give a metal moments that are too large, or that the real one lacks, and can choose the wrong order."], "caution": "Some of these results are doubtful; see the notes after them.", "structure": {"cell": {"a": 3.994, "c": 19.81}, "sites": [["Mn", "1a", 0, 0, 0], ["Pd", "1c", 0.5, 0.5, 0], ["Pd", "2e", 0, 0.5, 0.5], ["Pd", "2h", 0.5, 0.5, 0.1975], ["Pd", "2h", 0.5, 0.5, 0.3989], ["Pd", "4i", 0, 0.5, 0.0964], ["Pd", "4i", 0, 0.5, 0.2976], ["Sn", "2g", 0, 0, 0.1956], ["Sn", "2g", 0, 0, 0.3986]], "relaxed_in": "r²SCAN", "before_relaxation": {"source": "a calculated one from the Alexandria database", "space_group": "P4/mmm", "cell": {"a": 4.025, "c": 19.986}, "sites": [["Mn", "1a", 0, 0, 0], ["Pd", "1c", 0.5, 0.5, 0], ["Pd", "2e", 0, 0.5, 0.5], ["Pd", "2h", 0.5, 0.5, 0.1971], ["Pd", "2h", 0.5, 0.5, 0.3988], ["Pd", "4i", 0, 0.5, 0.0956], ["Pd", "4i", 0, 0.5, 0.2974], ["Sn", "2g", 0, 0, 0.1951], ["Sn", "2g", 0, 0, 0.3984]]}}, "values": {"formation_energy_eV_per_atom": -0.464, "energy_above_hull_meV_per_atom": 9, "cohesive_energy_eV_per_atom": 4.35, "band_gap_eV": 0.0, "states_at_fermi_level_per_eV_per_atom": 0.43, "unenhanced_sommerfeld_coefficient_mJ_per_K2_per_mol_of_atoms": 1.01, "density_g_per_cm3": 11.17, "volume_Å3_per_atom": 15.8, "magnetic_order": "ferromagnetic", "kind_of_order_is_decided_in_this_method": false, "net_moment_μB_per_formula_unit": 4.84, "formation_energy_with_spin_orbit_eV_per_atom": -0.459, "band_gap_with_spin_orbit_eV": 0.0, "states_at_fermi_level_with_spin_orbit_per_eV_per_atom": 0.43, "dimensions_of_bonding": 3, "is_polar": false, "nearest_neighbours_Å": {"Mn–Pd": 2.76, "Pd–Pd": 2.76, "Pd–Sn": 2.8}, "neighbours": {"Mn": "12 Pd (8 at 2.76 and 4 at 2.82 Å) [cuboctahedron]", "Pd1": "8 Pd at 2.76 Å and 4 Mn at 2.82 Å [cuboctahedron]", "Pd2, Pd3, Pd4 and Pd6": "8 Pd at 2.81 to 2.83 Å and 4 Sn at 2.82 to 2.84 Å [cuboctahedron]", "Pd5": "2 Mn at 2.76 Å, 8 Pd (2 at 2.76, 4 at 2.82 and 2 at 2.83 Å) and 2 Sn at 2.80 Å [cuboctahedron]", "Sn1 and Sn2": "12 Pd at 2.80 to 2.84 Å [cuboctahedron]"}, "shortest_distances_of_other_pairs_Å": {"Mn–Sn": 3.87, "Mn–Mn": 3.99, "Sn–Sn": 3.99}, "lowest_mixture_of_other_formulas": [{"formula": "Pd3Sn", "space_group": "Pm-3m", "share_of_atoms": 0.8, "formation_energy_eV_per_atom": -0.5, "structure_is_from": "the Materials Project"}, {"formula": "MnPd3", "space_group": "I4/mmm", "share_of_atoms": 0.2, "formation_energy_eV_per_atom": -0.364, "structure_is_from": "the Materials Project"}], "energy_above_that_mixture_meV_per_atom": 9}, "notes_on_the_results": {"notes": ["Another state ties with parallel spins, which are shown by convention.", "The relaxed crystal is itself among the listed phases, one from Alexandria.", "The magnetic order is undecided, since the lowest states are too close to rank with confidence."]}, "run_times": {"relaxation_and_ground_state": ["The learned potential PET-OMat, first guess at the structure, which DFT may not use (20 atoms): 9 s on 4 vCPUs (AMD EPYC).", "r²SCAN single point, 10 runs (spin-polarised): from 22 s (20 atoms, 32 k-points) to 8.7 min (40 atoms, 98 k-points, light settings) on 4 vCPUs, summing to 25 min.", "r²SCAN single point, 2 runs (40 atoms, spin-polarised): 41 s (72 k-points, light settings) and 2.9 min (338 k-points) on 16 vCPUs (Intel Xeon).", "r²SCAN single point, 2 runs (spin-polarised, light settings): 4 s (40 atoms, 72 k-points) and 8 s (80 atoms, 64 k-points) on one H100 GPU.", "r²SCAN relaxation (20 atoms, 128 k-points, spin-polarised, 4 steps): 2.1 min on 4 vCPUs (Intel Xeon Platinum 8259CL).", "r²SCAN single point with band energies (20 atoms, 676 k-points, bands at 96 k-points, spin-polarised): 3.3 min on 16 vCPUs (Intel Xeon).", "r²SCAN single point with density of states (20 atoms, 50 k-points, 400-point k-mesh for the density of states, spin-polarised): 62 s on 4 vCPUs (Intel Xeon 6975P-C).", "r²SCAN+SOC single point with density of states (20 atoms, 50 k-points, 400-point k-mesh for the density of states): 5.7 min on 16 vCPUs (AMD EPYC).", "Together these used 5.2 vCPU-hours and 12 s of an H100."]}}